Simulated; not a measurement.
{"formula": "La4Sb3O4", "space_group": "Amm2", "property": "Mössbauer parameters", "of": {"nucleus": "121Sb"}, "method": {"name": "r²SCAN", "program": "dft", "known_error": "In our tests its isomer shifts missed 16 measured ones by 0.5 mm/s on average, and its quadrupole couplings missed 83 measured ones of various elements, three of them Sb's, by 10% in the median."}, "notes": ["The parameters are for atoms at rest. Velocities are for the γ ray of 37.13 keV. The coupling is eQVzz, for the ground level's tabulated quadrupole moment Q of −543 mb (Stone, IAEA, INDC(NDS)-0833, 2021). A site's number counts its element's sites in the structure's order.", "The isomer shift is against InSb, from the density at the nucleus by a straight line that is fitted to the measured shifts of 16 sites. In our tests that line put InSb itself at +0.47 mm/s, and not at zero. How well it ranks similar crystals hasn't been tested.", "Spin–orbit coupling is left out, which can move the gradients at and beside Sb. In our tests it moved some heavy elements' by next to nothing, and Bi's in Bi₂Se₃ by over half."], "structure": {"cell": {"a": 8.481, "b": 4.175, "c": 14.655}, "sites": [["La", "2a", 0, 0, 0], ["La", "2b", 0.5, 0, 0.0155], ["La", "4c", 0.2404, 0, 0.6651], ["Sb", "2a", 0, 0, 0.2974], ["Sb", "4c", 0.3137, 0, 0.3586], ["O", "2a", 0, 0, 0.5766], ["O", "2b", 0.5, 0, 0.6017], ["O", "4c", 0.2453, 0, 0.0854]], "relaxed_in": "r²SCAN", "starting_structure": "a calculated one, made by putting other elements into a structure from the Materials Project or the Crystallography Open Database and relaxing it with the learned potential PET-OMat"}, "values": {"sites": {"Sb1": {"isomer_shift_mm_per_s": -0.24, "quadrupole_coupling_mm_per_s": -13.28, "Vzz_1e21_V_per_m2": 30.3, "asymmetry": 0.03, "Vzz_axis": "along a"}, "Sb2": {"isomer_shift_mm_per_s": -0.84, "quadrupole_coupling_mm_per_s": -17.56, "Vzz_1e21_V_per_m2": 40.0, "asymmetry": 0.7, "Vzz_axis": "along a"}}, "mean_isomer_shift_mm_per_s": -0.64}, "ground_state": {"method": "r²SCAN", "program": "dft", "energy_above_hull_meV_per_atom": 8, "magnetic_order": "none"}, "notes_on_the_results": {"notes": ["By Löwdin's projections, Sb1's valence shell holds 1.61 s and 3.58 p electrons, of which the p orbital along the axis of Vzz holds 0.94 electrons, and the two across it 1.32 each on average; Sb2's valence shell holds 1.69 s and 3.65 p electrons, of which the p orbital along the axis of Vzz holds 0.91 electrons, and the two across it 1.37 each on average. These counts move charge from anions to cations, so they compare only between sites with like neighbours, and to about 0.03 electron. In our tests such counts followed large changes of a gradient, but not always those of about 10%. In a few test crystals an s electron was worth about −19 mm/s of shift, and a p electron +1."]}, "run_times": {"this_property": ["r²SCAN single point with electric field gradients, 2 runs (11 atoms): 21 s (400 k-points) and 31 s (750 k-points) on 16 vCPUs (AMD EPYC).", "r²SCAN single point (11 atoms, 400 k-points): 29 s on 16 vCPUs (AMD EPYC).", "Together these used 22 vCPU-minutes."]}}